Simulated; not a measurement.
{"formula": "Y4Si2C", "space_group": "C2/m", "property": "Bader charges", "method": {"name": "r²SCAN, with Bader's analysis of the density", "program": "our DFT code", "known_error": "In our tests on over 100 crystals, our DFT code's and VASP's mean charges of an element differed by 0.01 e in the median, and by about 0.3 e at most, in perchlorates, where our DFT code's match a calculation with all the electrons."}, "notes": ["A Bader charge is not an oxidation state: in a salt it's usually smaller, and in an alloy it also counts how the atoms share the space.", "Our own script averages the atoms' charges, and gives any maximum of the density on a bond between two like atoms of a non-metal or metalloid to those atoms.", "Electrons between the atoms, as in an electride, count as an atom's unless the density has a maximum there.", "The remaining notes are on the crystal's structure and ground state.", "r²SCAN can give a metal moments that are too large, or that the real one lacks, and can choose the wrong order."], "values": {"mean_charges_e": {"Y": 1.48, "Si": -1.78, "C": -2.36}, "mean_basin_volumes_Å3": {"Y": 17.9, "Si": 30.6, "C": 20.9}}, "structure": {"cell": {"a": 11.693, "b": 3.914, "c": 8.228, "beta": 125.36}, "sites": [["Y", "4i", 0.0835, 0, 0.3513], ["Y", "4i", 0.3385, 0, 0.9234], ["Si", "4i", 0.3849, 0, 0.3463], ["C", "2a", 0, 0, 0]], "relaxed_in": "r²SCAN", "starting_structure": "a calculated one from the Alexandria database"}, "ground_state": {"method": "r²SCAN", "program": "our DFT code", "energy_above_hull_meV_per_atom": 71, "magnetic_order": "ferromagnetic", "kind_of_order_is_decided_in_this_method": false}, "run_times": {"this_property": ["Our DFT code, r²SCAN single point with Bader charges (7 atoms, 540 k-points, spin-polarised): 33 s on 16 vCPUs (AMD EPYC)."]}}